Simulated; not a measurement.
{"formula": "MgRuSn", "space_group": "Fdd2", "property": "relaxed structure and formation energy", "method": {"name": "r²SCAN", "program": "dft", "known_error": "On alloys and other crystals with few anions or none in our tests, it missed measured formation enthalpies by 0.05 eV per atom and volumes by 1.5% on average. Its competing phases and elements may have used any of our builds. Put on one zero, their energies agreed within 0.13 meV per atom in nine of ten, but about one magnetic run in fifty ended in another state."}, "notes": ["A learned potential took the relaxation's first steps, and DFT finished it. No distortion of lower symmetry was looked for, except any that an order of spins or orbitals brings, so the crystal may be unstable against one.", "The values with spin–orbit coupling rest on a further run, with no atom moved. All the others leave it out.", "The hull is built from a list of measured and predicted phases of these elements, in the same method. Most of those were relaxed by a learned potential and then loosely by DFT, which in a few left the potential's cell as it was.", "In our tests the cohesive energies of 22 transition metals missed by 0.4 eV per atom on average, and a compound carries its elements' errors in proportion.", "The formation energy is relative to hcp Mg, hcp Ru and grey Sn.", "r²SCAN puts grey tin, the reference for Sn, about 0.1 eV per atom too far below white tin, the metal (against the real difference in Mehl et al., arXiv:2010.07168). So a metal's formation energy can be about 0.1 eV too high for each Sn atom, as our fit to measured intermetallics also finds, with a wide scatter. That changes its energy above the hull only where elemental Sn is a competing phase."], "caution": "Some of these results are doubtful; see the notes after them.", "structure": {"cell": {"a": 5.022, "b": 9.463, "c": 8.58}, "sites": [["Mg", "8a", 0, 0, 0], ["Ru", "8a", 0, 0, 0.3232], ["Sn", "8a", 0, 0, 0.655]], "relaxed_in": "r²SCAN", "before_relaxation": {"source": "a calculated one from the Alexandria database", "space_group": "Fdd2", "cell": {"a": 5.065, "b": 9.53, "c": 8.647}, "sites": [["Mg", "8a", 0, 0, 0], ["Ru", "8a", 0, 0, 0.3233], ["Sn", "8a", 0, 0, 0.6551]]}}, "values": {"formation_energy_eV_per_atom": -0.174, "energy_above_hull_meV_per_atom": 41, "cohesive_energy_eV_per_atom": 3.93, "band_gap_eV": 0.0, "states_at_fermi_level_per_eV_per_atom": 0.015, "unenhanced_sommerfeld_coefficient_mJ_per_K2_per_mol_of_atoms": 0.04, "density_g_per_cm3": 7.95, "volume_Å3_per_atom": 16.99, "magnetic_order": "none", "formation_energy_with_spin_orbit_eV_per_atom": -0.172, "band_gap_with_spin_orbit_eV": 0.0, "states_at_fermi_level_with_spin_orbit_per_eV_per_atom": 0.015, "dimensions_of_bonding": 3, "is_polar": true, "nearest_neighbours_Å": {"Mg–Ru": 2.75, "Ru–Sn": 2.77}, "neighbours": {"Mg": "5 Ru (2 at 2.75, 1 at 2.77 and 2 at 2.93 Å) and 5 Sn (2 at 2.80, 2 at 2.84 and 1 at 2.96 Å)", "Ru": "5 Mg (2 at 2.75, 1 at 2.77 and 2 at 2.93 Å) and 5 Sn (2 at 2.77, 1 at 2.85 and 2 at 2.90 Å)", "Sn": "5 Ru (2 at 2.77, 1 at 2.85 and 2 at 2.90 Å) and 5 Mg (2 at 2.80, 2 at 2.84 and 1 at 2.96 Å)"}, "shortest_distances_of_other_pairs_Å": {"Mg–Mg": 3.43, "Ru–Ru": 3.43, "Sn–Sn": 3.43}, "lowest_mixture_of_other_formulas": [{"formula": "MgRu4Sn3", "space_group": "R-3m", "share_of_atoms": 0.606, "formation_energy_eV_per_atom": -0.169, "structure_is_from": "our own calculations"}, {"formula": "Mg2Sn", "space_group": "Fm-3m", "share_of_atoms": 0.318, "formation_energy_eV_per_atom": -0.26, "structure_is_from": "the Materials Project"}, {"formula": "Mg3Ru2", "space_group": "P4_132", "share_of_atoms": 0.076, "formation_energy_eV_per_atom": -0.138, "structure_is_from": "the Materials Project"}], "energy_above_that_mixture_meV_per_atom": 21}, "notes_on_the_results": {"notes": ["The states at the Fermi level are averaged over about 0.1 eV. The mesh of k-points doesn't resolve so few, so they and the Sommerfeld coefficient are only rough.", "The crystal lies 41 meV per atom above another structure of this formula, one from OQMD in space group P4/nmm. That structure has a formation energy of −0.215 eV per atom and 19.9 Å³ per atom, and is listed with 6 atoms in its primitive cell. On its own mesh of k-points, that structure's gap is zero in r²SCAN.", "No lower state came from starting with parallel spins.", "Any gap is under 0.05 eV, as the valence and conduction bands touch or nearly do. They are at most 0.02 eV apart.", "With spin–orbit coupling any gap is at most 0.02 eV.", "Its bands, in r²SCAN, touch or overlap only slightly, and that functional can close a real gap."]}, "run_times": {"relaxation_and_ground_state": ["The learned potential PET-MAD, first guess at the structure, which DFT may not use (6 atoms): 13 s on 4 vCPUs (AMD EPYC).", "r²SCAN single point, 5 runs (6 atoms): from 9 s (7×7×7 k-mesh, light settings) to 23 s (864 k-points) on 4 vCPUs, summing to 79 s.", "r²SCAN relaxation (6 atoms, 384 k-points, 5 steps): 26 s on 4 vCPUs (Intel Xeon).", "r²SCAN single point with band energies, 2 runs (6 atoms, 432 k-points): 9 s (bands at 368 k-points) and 19 s (bands at 1,163 k-points) on 16 vCPUs.", "r²SCAN single point with band energies (6 atoms, 432 k-points, bands at 15 k-points): 12 s on 4 vCPUs (Intel Xeon).", "r²SCAN single point with density of states (6 atoms, 180 k-points, 1,440-point k-mesh for the density of states): 28 s on 4 vCPUs (AMD EPYC).", "r²SCAN+SOC single point with density of states (6 atoms, 180 k-points, 1,440-point k-mesh for the density of states): 40 s on 16 vCPUs (AMD EPYC).", "r²SCAN+SOC single point with band energies (6 atoms, 180 k-points, bands at 12 k-points): 20 s on 4 vCPUs (Intel Xeon).", "Together these used 30 vCPU-minutes."]}}